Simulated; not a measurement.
{"formula": "AgCd2AlS4", "space_group": "I-42m", "property": "surface energy and band edges", "of": {"face": "(1 0 1)", "termination": "half a plane of Ag, with S at 0.81 Å beneath it as cut"}, "method": {"name": "r²SCAN on a slab, with HSE06 for the band edges that are marked so", "program": "dft", "known_error": "In our tests on ten faces, ionisation energies were on average 0.4 eV off in HSE06 and 0.8 in r²SCAN, and up to 1.1 and 1.7 too low (MgO), and seven faces' affinities 0.3 and 0.4 eV off on average, and up to 0.9 and 1.2; the surface energy is untested."}, "notes": ["The band edges are the crystal's own, and leave out the face's states in the gap.", "The cut leaves half of one plane on each side, and a face that ends in a whole plane can have very different values.", "The cut breaks 5.5 Ag–S (2.58 Å) and 5.5 Cd–S (2.54 Å) bonds per nm², for the two new faces together.", "The slab is bare and stoichiometric. A learned potential (PET-OMat) chose its cut and starting positions, from which r²SCAN relaxed it, with its middle held. A reconstruction may have been missed.", "The remaining notes are on the crystal's structure and ground state.", "r²SCAN puts Cu's and Ag's filled d levels too high, so such a compound's gap is typically 0.6 to 1.1 eV too narrow, and can close."], "caution": "Some of these results are doubtful; see the notes after them.", "structure": {"cell": {"a": 5.818, "c": 10.997}, "sites": [["Ag", "2a", 0, 0, 0], ["Cd", "4d", 0, 0.5, 0.25], ["Al", "2b", 0, 0, 0.5], ["S", "8i", 0.2271, 0.2271, 0.3843]], "relaxed_in": "r²SCAN", "starting_structure": "a calculated one, made by putting other elements into a structure from the Materials Project or the Crystallography Open Database and relaxing it with the learned potential PET-OMat", "slab": {"atoms": 64, "thickness_A": 20.6, "surface_cell": {"a": 5.82, "b": 12.44, "gamma": 90.0}}}, "values": {"surface_energy_J_per_m2": 0.5, "ionisation_energy_eV": 6.19, "electron_affinity_eV": 4.38, "ionisation_energy_hse06_eV": 6.66, "electron_affinity_hse06_eV": 4.19, "gap_at_face_eV": 1.64, "filled_surface_states_above_valence_top_eV": 0.16, "tensile_surface_stress_averaged_over_directions_N_per_m": -0.2, "outer_atoms_move_out_from_slab_middle_A": {"Ag": -1.01}}, "ground_state": {"method": "r²SCAN", "program": "dft", "energy_above_hull_meV_per_atom": 0, "magnetic_order": "none"}, "notes_on_the_results": {"notes": ["Relaxing moves Ag atoms by up to 1.1 Å, so the values are of a face that has rearranged, and may no longer end as it was cut."]}, "run_times": {"this_property": ["The learned potential PET-OMat, first guess at the structure, which DFT may not use (8 atoms): 10 s on 4 vCPUs (AMD EPYC).", "The learned potential PET-OMat, screening and relaxations of candidate slabs, 3 runs (at most 128 atoms): from 40 s (1 face) to 3.6 min (13 faces) on 16 vCPUs, summing to 5.3 min.", "r²SCAN single point, 4 runs (cell with vacuum): from 20 s (40 atoms, 9 k-points) to 42 s (64 atoms, 8 k-points) on 16 vCPUs (AMD EPYC), summing to 1.9 min.", "r²SCAN single point, 9 runs: from 6 s (8 atoms, 54 k-points) to 40 s (32 atoms, 16 k-points, cell with vacuum) on 4 vCPUs (AMD EPYC), summing to 3.0 min.", "r²SCAN relaxation in a fixed cell, 6 runs (cell with vacuum): from 13 s (32 atoms, 9 k-points, 3 steps) to 40 s (64 atoms, 6 k-points, 4 steps) on 16 vCPUs, summing to 2.5 min.", "r²SCAN single point with band energies, 3 runs (cell with vacuum): from 38 s (40 atoms, 9 k-points, bands at 13 k-points) to 81 s (64 atoms, 8 k-points, bands at 18 k-points) on 16 vCPUs (AMD EPYC), summing to 2.7 min.", "r²SCAN single point with band energies (8 atoms, 75 k-points, bands at 1 k-point): 6 s on 4 vCPUs (AMD EPYC).", "HSE06 single point with band energies (8 atoms, 75 k-points, bands at 2 k-points): 18 s on 16 vCPUs (AMD EPYC).", "HSE06 single point, 3 runs (cell with vacuum): from 1.8 min (24 atoms, 4 k-points) to 25 min (48 atoms, 3 k-points) on 16 vCPUs (AMD EPYC), summing to 31 min.", "Together these used 12 vCPU-hours.", "These runs were for 3 cuts of its faces together."]}}